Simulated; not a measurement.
{"formula": "SrGe2", "space_group": "P-3m1", "property": "relaxed structure and ground state", "method": {"name": "vdW-DF2", "program": "VASP 6.6.1", "in_general": "The crystal is relaxed with density functional theory in VASP, a plane-wave PAW code, using vdW-DF2, a nonlocal van der Waals functional, with spin. DFT starts from a learned potential's guess (PET-MAD or PET-OMat) where that lies near the starting structure, and from the starting structure too where the guess goes far. A few collinear magnetic orders are tried wherever a moment survives, and the relaxation keeps the starting symmetry unless such an order lowers it. All this is at 0 K, for perfectly ordered crystals, without zero-point energy, spin–orbit coupling or a Hubbard U. VASP gives the energies, forces and stresses, and our own optimiser moves the atoms and the cell, with the stress corrected for the finite cutoff."}, "structure": {"cell": {"a": 4.307, "c": 5.288}, "sites": [["Sr", "1a", 0, 0, 0], ["Ge", "2d", "1/3", "2/3", 0.3974]], "relaxed_in": "vdW-DF2", "starting_structure": "a measured one from the Crystallography Open Database", "before_relaxation": {"space_group": "P-3m1", "cell": {"a": 4.104, "c": 5.165}, "sites": [["Sr", "1a", 0, 0, 0], ["Ge", "2d", "1/3", "2/3", 0.406]]}}, "values": {"volume_Å3_per_atom": 28.32, "density_g_per_cm3": 4.55, "formation_energy_eV_per_atom": -0.528, "band_gap_eV": 0.0, "magnetic_order": "none"}, "measured": ["Measured at an unlisted temperature: a = 4.104 Å and c = 5.165 Å (Zeitschrift für Naturforschung B 34, 524, 1979; COD 7221212). That crystal was made under high pressure. The relaxed volume is 12.8% larger. In the measured cell, the relaxed fractional coordinates put every atom within 0.05 Å of its measured place."], "notes_on_the_results": {"notes": ["Relaxed SrGe₂: space group P-3m1, 3 atoms in the primitive cell, 28.32 Å³ per atom, 4.55 g/cm³", "Neighbours: Sr has 6 Ge at 3.26 Å [octahedron, angles 83 to 97°]. Ge has 3 Ge at 2.71 Å and 3 Sr at 3.26 Å.", "Formation energy: −0.528 eV per atom, from fcc Sr (space group Fm-3m) and Ge (space group Fd-3m).", "Magnetism: no moments survive from a start with parallel spins.", "Band gap (vdW-DF2): none, as the valence and conduction bands overlap, by at least 0.17 eV. The density of states at the Fermi level, averaged over about 0.1 eV, is 0.05 per eV per atom."]}, "run_times": {"this_calculation": ["VASP, vdW-DF2 single point, 2 runs (3 atoms): 27 s (72 k-points, spin-polarised, light settings) and 61 s (288 k-points) on 16 vCPUs (AMD EPYC).", "The learned potential PET-OMat, finite-difference Hessian to precondition DFT's relaxation, 2 runs (3 atoms): 9 s each on 4 vCPUs (Intel Xeon).", "VASP, vdW-DF2 relaxation, 2 runs (3 atoms, 4 steps): 66 s (144 k-points) and 3.1 min (1,470 k-points) on 16 vCPUs.", "VASP, vdW-DF2 single point with band energies (3 atoms, 288 k-points, bands at 908 k-points): 1.9 min on 16 vCPUs (AMD EPYC).", "Together these used 2.0 vCPU-hours."]}}